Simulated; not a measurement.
{"formula": "KYb2F7", "space_group": "Cmmm", "property": "a calculation that gave no result", "of": {"calculation": "harmonic phonons", "settings": {"functional": "r2SCAN", "listed": true}}, "method": {"name": "harmonic phonons, for the crystal as relaxed in r²SCAN", "program": "dft"}, "notes": ["The remaining notes are on the crystal's structure and ground state.", "A real form can lie above another if it is made at high pressure or temperature. DFT can also misrank two forms, as r²SCAN puts rutile above anatase, and hcp Co above bcc.", "r²SCAN binds trivalent Yb too weakly, by about 0.6 eV for each Yb atom beyond its usual error, and divalent YbCl₂ by 0.4, in our tests against measurement. It also puts Yb's filled 4f levels too high, which narrows the gap of a compound of divalent Yb or closes it.", "Beside the open 4f shell of trivalent Ce, Eu or Yb, the gap in r²SCAN usually opens at the 4f levels, and was 4 to 8 times too narrow in our tests on five oxides.", "With spin–orbit coupling a gap in r²SCAN is usually too narrow, so it needn't be nearer the real one than the gap without.", "r²SCAN can choose the wrong magnetic order, or give one to a crystal that really has none."], "caution": "Some of these results are doubtful; see the notes after them.", "structure": {"cell": {"a": 6.891, "b": 11.078, "c": 4.264}, "sites": [["K", "2a", 0, 0, 0], ["Yb", "4j", 0, 0.306, 0.5], ["F", "2c", 0.5, 0, 0.5], ["F", "4i", 0, 0.2907, 0], ["F", "8q", 0.1889, 0.1433, 0.5]], "relaxed_in": "r²SCAN", "starting_structure": "a measured one from the Crystallography Open Database"}, "ground_state": {"method": "r²SCAN", "program": "dft", "energy_above_hull_meV_per_atom": 44, "magnetic_order": "ferromagnetic", "kind_of_order_is_decided_in_this_method": false}, "notes_on_the_results": {"notes": ["The spectrum isn't settled, since in the runs for the forces the crystal didn't keep the energy or the gap with which it relaxed.", "The remaining notes are on the crystal's structure and ground state.", "The crystal's relaxation began in space group P2 with 10 atoms in the primitive cell, and ended within 0.03 Å of the higher symmetry of space group Cmmm.", "The crystal lies 44 meV per atom above another structure of this formula, one built by analogy with a form of KTm₂F₇, in space group C2/m.", "The magnetic order is undecided, since the lowest states are too close to rank with confidence."]}, "run_times": {"this_calculation": ["r²SCAN single point (10 atoms, 192 k-points, spin-polarised): 74 s on 4 vCPUs (AMD EPYC)."]}}